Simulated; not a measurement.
{"series": "Ions by the loss of Cl from VOₙCl, in the gas", "what_changes": "the number of O ligands, n", "about": "These values are gathered from the members' own records, and the series may have further members that aren't given here. A pair of members is compared in the methods that have both. The methods disagree on it if two put it in opposite orders, each by more than any stated margin, and it's otherwise too close to tell if one is within that margin. Signs are counted likewise. A percentage is null where the mean size is within the margin. Agreement between methods doesn't show that they're right.", "quantities": [{"quantity": "the threshold at 0 K of dissociative attachment, with the electron on what is lost, in eV", "methods_and_checks": ["A threshold is the least energy that an electron has to bring for the parts at rest, with no barrier or resonance calculated, and a negative one means that the step gives out energy. Single points in PySCF, in a triple-zeta basis with diffuse functions (quadruple zeta for CCSD(T)), on ωB97X-D3(BJ) structures, with a shared spin–orbit shift and, unless the value is vertical, zero-point energy. A member may never have been made. Each ion has the lowest form that any start reached. Other isomers weren't searched for, and may lie lower. Thresholds of attachment aren't checked against measurements."], "members": [{"member": "e⁻ + VCl → V + Cl⁻", "note": "The methods disagree on the spin of V: the sextet is lower in PBE0-D3(BJ) and r²SCAN-D4, by up to 0.53 eV. The relaxed V is taken as the quartet in every method.", "ωB97M-V": 0.69, "PBE0-D3(BJ)": 1.16, "r²SCAN-D4": 1.37, "B2GP-PLYP-D3(BJ)": 0.67, "CCSD(T)": 0.62}, {"member": "e⁻ + VOCl → VO + Cl⁻", "ωB97M-V": 0.94, "PBE0-D3(BJ)": 0.77, "r²SCAN-D4": 0.7, "B2GP-PLYP-D3(BJ)": 0.92, "CCSD(T)": 0.93}, {"member": "e⁻ + VO2Cl → VO2 + Cl⁻", "note": "ωB97M-V is 0.49 eV from CCSD(T) for this value, so the main value is unsure.", "ωB97M-V": 0.53, "PBE0-D3(BJ)": 0.65, "r²SCAN-D4": 0.91, "B2GP-PLYP-D3(BJ)": 1.31, "CCSD(T)": 1.01}], "agreement": {"margin": 0.05, "all methods": {"on_each_member's_sign": {"agree": 3, "disagree": 0}, "on_each_pair's_order": {"agree": 0, "disagree": 3}}, "PBE0-D3(BJ) against ωB97M-V": {"on_each_member's_sign": {"agree": 3, "disagree": 0}, "on_each_pair's_order": {"agree": 2, "disagree": 1}, "mean_difference": 0.14, "mean_absolute_difference_as_percent_of_the_mean_size": 35.2, "mean_absolute_difference_in_changes_between_members_as_percent_of_their_mean_size": 156.1}, "r²SCAN-D4 against ωB97M-V": {"on_each_member's_sign": {"agree": 3, "disagree": 0}, "on_each_pair's_order": {"agree": 1, "disagree": 2}, "mean_difference": 0.273, "mean_absolute_difference_as_percent_of_the_mean_size": 60.2, "mean_absolute_difference_in_changes_between_members_as_percent_of_their_mean_size": 224.4}, "B2GP-PLYP-D3(BJ) against ωB97M-V": {"on_each_member's_sign": {"agree": 3, "disagree": 0}, "on_each_pair's_order": {"agree": 1, "disagree": 2}, "mean_difference": 0.247, "mean_absolute_difference_as_percent_of_the_mean_size": 38.0, "mean_absolute_difference_in_changes_between_members_as_percent_of_their_mean_size": 195.1}, "CCSD(T) against ωB97M-V": {"on_each_member's_sign": {"agree": 3, "disagree": 0}, "on_each_pair's_order": {"agree": 1, "disagree": 2}, "mean_difference": 0.133, "mean_absolute_difference_as_percent_of_the_mean_size": 25.9, "mean_absolute_difference_in_changes_between_members_as_percent_of_their_mean_size": 134.1}}}, {"quantity": "the threshold at 0 K of dissociative ionisation, in eV", "methods_and_checks": ["A threshold is the least energy that an electron has to bring for the parts at rest, with no barrier or resonance calculated, and a negative one means that the step gives out energy. Single points in PySCF, in a triple-zeta basis with diffuse functions (quadruple zeta for CCSD(T)), on ωB97X-D3(BJ) structures, with a shared spin–orbit shift and, unless the value is vertical, zero-point energy. A member may never have been made. Each ion has the lowest form that any start reached. Other isomers weren't searched for, and may lie lower. The check that follows covers only the members that are marked as within it. On 16 measured thresholds of dissociative ionisation (of halomethanes, three hydrides and three carbonyls), ωB97M-V is off by a mean of 0.25 eV (2.1%), which passes the limit of 3% that was set beforehand, as do its trends."], "members": [{"member": "e⁻ + VCl → V⁺ + Cl + 2 e⁻", "ωB97M-V": 10.9, "PBE0-D3(BJ)": 11.04, "r²SCAN-D4": 11.31, "B2GP-PLYP-D3(BJ)": 10.86, "CCSD(T)": 11.0}, {"member": "e⁻ + VOCl → VO⁺ + Cl + 2 e⁻", "ωB97M-V": 11.73, "PBE0-D3(BJ)": 11.75, "r²SCAN-D4": 11.88, "B2GP-PLYP-D3(BJ)": 11.65, "CCSD(T)": 11.73}, {"member": "e⁻ + VO2Cl → VO2⁺ + Cl + 2 e⁻", "ωB97M-V": 12.88, "PBE0-D3(BJ)": 12.94, "r²SCAN-D4": 13.03, "B2GP-PLYP-D3(BJ)": 12.6, "CCSD(T)": 12.82}], "agreement": {"margin": 0.05, "all methods": {"on_each_member's_sign": {"agree": 3, "disagree": 0}, "on_each_pair's_order": {"agree": 3, "disagree": 0}}, "PBE0-D3(BJ) against ωB97M-V": {"on_each_member's_sign": {"agree": 3, "disagree": 0}, "on_each_pair's_order": {"agree": 3, "disagree": 0}, "mean_difference": 0.0733, "mean_absolute_difference_as_percent_of_the_mean_size": 0.6, "mean_absolute_difference_in_changes_between_members_as_percent_of_their_mean_size": 6.1}, "r²SCAN-D4 against ωB97M-V": {"on_each_member's_sign": {"agree": 3, "disagree": 0}, "on_each_pair's_order": {"agree": 3, "disagree": 0}, "mean_difference": 0.237, "mean_absolute_difference_as_percent_of_the_mean_size": 2.0, "mean_absolute_difference_in_changes_between_members_as_percent_of_their_mean_size": 13.1}, "B2GP-PLYP-D3(BJ) against ωB97M-V": {"on_each_member's_sign": {"agree": 3, "disagree": 0}, "on_each_pair's_order": {"agree": 3, "disagree": 0}, "mean_difference": -0.133, "mean_absolute_difference_as_percent_of_the_mean_size": 1.1, "mean_absolute_difference_in_changes_between_members_as_percent_of_their_mean_size": 12.1}, "CCSD(T) against ωB97M-V": {"on_each_member's_sign": {"agree": 3, "disagree": 0}, "on_each_pair's_order": {"agree": 3, "disagree": 0}, "mean_difference": 0.0133, "mean_absolute_difference_as_percent_of_the_mean_size": 0.5, "mean_absolute_difference_in_changes_between_members_as_percent_of_their_mean_size": 8.1}}}, {"quantity": "the threshold at 0 K of dissociative attachment, with the electron on what remains, in eV", "methods_and_checks": ["A threshold is the least energy that an electron has to bring for the parts at rest, with no barrier or resonance calculated, and a negative one means that the step gives out energy. Single points in PySCF, in a triple-zeta basis with diffuse functions (quadruple zeta for CCSD(T)), on ωB97X-D3(BJ) structures, with a shared spin–orbit shift and, unless the value is vertical, zero-point energy. A member may never have been made. Each ion has the lowest form that any start reached. Other isomers weren't searched for, and may lie lower. Thresholds of attachment aren't checked against measurements."], "members": [{"member": "e⁻ + VCl → V⁻ + Cl", "ωB97M-V": 3.82, "PBE0-D3(BJ)": 3.88, "r²SCAN-D4": 4.03, "B2GP-PLYP-D3(BJ)": 3.85, "CCSD(T)": 3.77}, {"member": "e⁻ + VOCl → VO⁻ + Cl", "note": "In the reference determinant of CCSD(T), VO⁻ is a mixture of spins (⟨S²⟩ is 2.18, against 2.00 for a pure triplet), which makes CCSD(T) and B2GP-PLYP-D3(BJ) less sure.", "ωB97M-V": 3.39, "PBE0-D3(BJ)": 3.37, "r²SCAN-D4": 3.42, "B2GP-PLYP-D3(BJ)": 3.47, "CCSD(T)": 3.25}, {"member": "e⁻ + VO2Cl → VO2⁻ + Cl", "note": "ωB97M-V is 0.44 eV from CCSD(T) for this value, so the main value is unsure. CCSD(T) is unsure, since its triples move it by 0.82 eV for this value.", "ωB97M-V": 2.18, "PBE0-D3(BJ)": 2.18, "r²SCAN-D4": 2.49, "B2GP-PLYP-D3(BJ)": 3.06, "CCSD(T)": 2.62}], "agreement": {"margin": 0.05, "all methods": {"on_each_member's_sign": {"agree": 3, "disagree": 0}, "on_each_pair's_order": {"agree": 3, "disagree": 0}}, "PBE0-D3(BJ) against ωB97M-V": {"on_each_member's_sign": {"agree": 3, "disagree": 0}, "on_each_pair's_order": {"agree": 3, "disagree": 0}, "mean_difference": 0.0133, "mean_absolute_difference_as_percent_of_the_mean_size": 0.9, "mean_absolute_difference_in_changes_between_members_as_percent_of_their_mean_size": 4.9}, "r²SCAN-D4 against ωB97M-V": {"on_each_member's_sign": {"agree": 3, "disagree": 0}, "on_each_pair's_order": {"agree": 3, "disagree": 0}, "mean_difference": 0.183, "mean_absolute_difference_as_percent_of_the_mean_size": 5.9, "mean_absolute_difference_in_changes_between_members_as_percent_of_their_mean_size": 17.1}, "B2GP-PLYP-D3(BJ) against ωB97M-V": {"on_each_member's_sign": {"agree": 3, "disagree": 0}, "on_each_pair's_order": {"agree": 3, "disagree": 0}, "mean_difference": 0.33, "mean_absolute_difference_as_percent_of_the_mean_size": 10.5, "mean_absolute_difference_in_changes_between_members_as_percent_of_their_mean_size": 51.8}, "CCSD(T) against ωB97M-V": {"on_each_member's_sign": {"agree": 3, "disagree": 0}, "on_each_pair's_order": {"agree": 3, "disagree": 0}, "mean_difference": 0.0833, "mean_absolute_difference_as_percent_of_the_mean_size": 6.7, "mean_absolute_difference_in_changes_between_members_as_percent_of_their_mean_size": 35.4}}}]}